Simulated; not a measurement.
{"formula": "CsCm2Br6", "space_group": "P-31m", "property": "relaxed structure and formation energy", "method": {"name": "r²SCAN+rVV10", "program": "dft", "known_error": "On compounds of Pa to Cm in our tests, with or without rVV10, it missed over 50 measured formation enthalpies by 0.07 to 0.08 eV per atom and 147 volumes by 2.2% on average."}, "notes": ["DFT took every step of the relaxation. No distortion of lower symmetry was looked for, except any that an order of spins or orbitals brings, so the crystal may be unstable against one.", "The values with spin–orbit coupling rest on a further run, with no atom moved and the spins started along c. All the others leave it out. With Pa to Cm we haven't tested the coupling's effect on the formation energy against measurement, and it can differ much between functionals and between programs.", "The hull is built from a list of measured and predicted phases of these elements, in the same method. Most of those were relaxed by a learned potential and then loosely by DFT, which in a few left the potential's cell as it was.", "In our tests the cohesive energies of Th to Cm missed by up to 1 eV per atom.", "The density takes Cm's mass number as 247.", "Our list of phases has no other structure of this formula, so none was compared.", "Nearly all the compounds of Cm from which the hull is built are copies of like elements' compounds, so a missing competing phase is likelier than usual.", "Curium has no stable isotope, so this crystal is radioactive.", "Its gap is called direct or indirect in the zone of the magnetic cell, which is twice as large as the crystal's primitive cell and folds its bands.", "Its two gaps alone don't show whether spin–orbit coupling has inverted the bands.", "With spin–orbit coupling a gap in r²SCAN+rVV10 is usually too narrow, unless the bands are inverted, so it needn't be nearer the real one than the gap without.", "r²SCAN+rVV10 can choose the wrong magnetic order, or give one to a crystal that really has none."], "caution": "Some of these results are doubtful; see the notes after them.", "structure": {"cell": {"a": 7.587, "c": 7.427}, "sites": [["Cs", "1a", 0, 0, 0], ["Cm", "2d", "1/3", "2/3", 0.5], ["Br", "6k", 0.3886, 0, 0.2672]], "relaxed_in": "r²SCAN+rVV10", "before_relaxation": {"source": "a guess, made by putting other elements into a known structure and scaling its cell", "space_group": "P-31m", "cell": {"a": 7.682, "c": 7.549}, "sites": [["Cs", "1a", 0, 0, 0], ["Cm", "2d", "1/3", "2/3", 0.5], ["Br", "6k", 0.3752, 0, 0.2732]]}}, "values": {"formation_energy_eV_per_atom": -1.921, "energy_above_hull_meV_per_atom": 94, "cohesive_energy_eV_per_atom": 3.92, "band_gap_eV": 0.3, "gap_is_direct": true, "least_direct_gap_eV": 0.3, "density_g_per_cm3": 4.96, "volume_Å3_per_atom": 41.14, "magnetic_order": "antiferromagnetic", "kind_of_order_is_decided_in_this_method": true, "net_moment_μB_per_formula_unit": 0.0, "formation_energy_with_spin_orbit_eV_per_atom": -1.884, "band_gap_with_spin_orbit_eV": 0.05, "dimensions_of_bonding": 3, "is_polar": false, "nearest_neighbours_Å": {"Cm–Br": 2.92, "Cs–Br": 3.55}, "neighbours": {"Cs": "6 Br at 3.55 Å [CsBr₆ octahedron]", "Cm": "6 Br at 2.92 Å [CmBr₆ octahedron, angles 83 to 102°]", "Br": "2 Cm at 2.92 Å (97° apart) and 1 Cs at 3.55 Å"}, "lowest_mixture_of_other_formulas": [{"formula": "CsCm2Br7", "space_group": "Pnma", "share_of_atoms": 0.864, "formation_energy_eV_per_atom": -2.091, "structure_is_by_analogy": true}, {"formula": "Cs2CmBr5", "space_group": "Pnma", "share_of_atoms": 0.099, "formation_energy_eV_per_atom": -2.107, "structure_is_by_analogy": true}, {"formula": "Cm", "share_of_atoms": 0.037}], "energy_above_that_mixture_meV_per_atom": 94}, "notes_on_the_results": {"notes": ["Through its 6 Br, Cm shares edges with 3 Cm. That count leaves out Cs.", "The formation energy is relative to bcc Cs, antiferromagnetic distorted double hcp Cm and solid Br₂.", "In its magnetic order, a distortion strains the crystal by up to 1.3% and shifts atoms by up to 0.06 Å, which is averaged out in the structure that is given. Before that averaging, Cm has 6 Br (2 at 2.89, 2 at 2.92 and 2 at 2.94 Å).", "In r²SCAN+rVV10, a gap as narrow as this crystal's is often half the real one, or less."]}, "run_times": {"relaxation_and_ground_state": ["r²SCAN+rVV10 single point, 3 runs (9 atoms, spin-polarised): from 44 s to 62 s (both of those: 4×4×4 k-mesh, light settings) on 4 vCPUs, summing to 2.5 min.", "r²SCAN+rVV10 single point, 13 runs (spin-polarised, light settings): from 14 s (18 atoms, 32 k-points) to 95 s (9 atoms, 4×4×4 k-mesh) on 16 vCPUs, summing to 9.3 min.", "r²SCAN+rVV10 relaxation, 9 runs (spin-polarised): from 35 s (9 atoms, 5×5×5 k-mesh, 2 steps) to 23 min (18 atoms, 72 k-points, 9 steps) on 16 vCPUs, summing to 55 min.", "r²SCAN+rVV10 single point with band energies, 3 runs (18 atoms, spin-polarised): from 62 s (24 k-points, bands at 11 k-points) to 3.5 min (72 k-points, bands at 89 k-points) on 16 vCPUs (Intel Xeon), summing to 6.4 min.", "r²SCAN+rVV10+SOC single point with band energies, 2 runs (18 atoms, 24 k-points): 10 min (bands at 11 k-points) and 15 min (with a search for the band edges over many further k-points) on 16 vCPUs.", "Together these used 26 vCPU-hours."]}}